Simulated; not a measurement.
{"formula": "Zr2ON2", "space_group": "P1", "property": "refractive index and optical absorption", "method": {"name": "r²SCAN by independent particles, moved to HSE06's gap, without excitons, local fields, phonons or spin–orbit coupling", "program": "dft", "known_error": "In our tests on 54 crystals with direct gaps over 1.2 eV, it missed the refractive index measured below the gap by 3% on average, while Abbe numbers were about a quarter too high, and absorption near the edge was often only half the measured."}, "notes": ["The onsets share the error of HSE06's gap. In our tests on 150 semiconductors to which it gave 1 to 4 eV, HSE06 missed the measured gap by 0.3 eV on average, and was up to about 1 eV too narrow in ionic ones.", "The remaining notes are on the crystal's structure and ground state.", "The gap in r²SCAN is typically 20 to 30% too narrow, by our tests."], "structure": {"cell": {"a": 8.782, "b": 8.783, "c": 8.784, "alpha": 109.57, "beta": 109.39, "gamma": 109.36}, "sites": [["Zr", "1a", 0, 0, 0], ["Zr", "1a", 0.0104, 0.5157, 0.4976], ["Zr", "1a", 0.0367, 0.2867, 0.815], ["Zr", "1a", 0.2221, 0.2602, 0.5342], ["Zr", "1a", 0.2483, 0.0414, 0.7739], ["Zr", "1a", 0.2697, 0.5547, 0.3024], ["Zr", "1a", 0.2926, 0.8314, 0.0344], ["Zr", "1a", 0.4681, 0.79, 0.7509], ["Zr", "1a", 0.4993, 0.5716, 0.0643], ["Zr", "1a", 0.5107, 0.0771, 0.5663], ["Zr", "1a", 0.5518, 0.301, 0.3208], ["Zr", "1a", 0.7228, 0.7599, 0.5411], ["Zr", "1a", 0.7461, 0.0403, 0.2719], ["Zr", "1a", 0.7674, 0.5502, 0.784], ["Zr", "1a", 0.8, 0.3372, 0.0408], ["Zr", "1a", 0.9835, 0.8044, 0.2564], ["O", "1a", 0.0207, 0.2747, 0.056], ["O", "1a", 0.2421, 0.5763, 0.0449], ["O", "1a", 0.2894, 0.0885, 0.0564], ["O", "1a", 0.4849, 0.3207, 0.5489], ["O", "1a", 0.5301, 0.0827, 0.8349], ["O", "1a", 0.711, 0.5328, 0.0157], ["O", "1a", 0.7726, 0.8161, 0.3299], ["O", "1a", 0.9841, 0.282, 0.558], ["N", "1a", 0.0279, 0.5864, 0.2923], ["N", "1a", 0.0299, 0.7701, 0.0243], ["N", "1a", 0.2133, 0.7766, 0.7533], ["N", "1a", 0.2277, 0.0012, 0.5138], ["N", "1a", 0.2695, 0.5103, 0.5239], ["N", "1a", 0.3021, 0.3198, 0.818], ["N", "1a", 0.4815, 0.4972, 0.2683], ["N", "1a", 0.4958, 0.818, 0.5155], ["N", "1a", 0.5175, 0.0374, 0.3185], ["N", "1a", 0.5288, 0.8017, 0.0162], ["N", "1a", 0.7254, 0.783, 0.7995], ["N", "1a", 0.7443, 0.2676, 0.2343], ["N", "1a", 0.79, 0.3046, 0.7751], ["N", "1a", 0.7991, 0.5514, 0.5578], ["N", "1a", 0.9849, 0.0138, 0.7388], ["N", "1a", 0.9956, 0.0602, 0.2522]], "relaxed_in": "r²SCAN", "starting_structure": "a calculated one from the Materials Project"}, "values": {"refractive_index_at_long_wavelengths": 2.56, "electronic_permittivity": 6.55, "refractive_index_at_589_nm": 2.69, "refractive_index_at_589_nm_by_polarisation": {"at 42° from a": 2.67, "at 32° from b": 2.69, "at 45° from c": 2.71}, "birefringence_at_long_wavelengths": 0.033, "birefringence_at_589_nm": 0.042, "abbe_number": 16, "onset_of_direct_absorption_at_1_per_μm_eV": 3.36, "onset_above_band_gap_eV": 0.5, "onset_of_direct_absorption_at_10_per_μm_eV": 3.94, "direct_absorption_at_589_nm_per_μm": 0, "efficiency_of_an_ideal_solar_cell_0.5_μm_thick_by_direct_absorption_percent": 2.1}, "ground_state": {"method": "r²SCAN", "program": "dft", "energy_above_hull_meV_per_atom": 0, "magnetic_order": "none"}, "notes_on_the_results": {"notes": ["Every transition is moved up by 0.72 eV, which makes the least direct gap 2.94 eV, as in HSE06. The band gap in HSE06 is 2.86 eV, and without phonons nothing is absorbed between the two.", "The transition across r²SCAN's least direct gap, at Γ, is weak: its Kane energy 2|p|²/m is 0.01 eV, as a mean over polarisations. The first transition at that point whose mean Kane energy is 1 eV or more lies 1.27 eV higher.", "Direct absorption that is under 1 per μm, but can still matter in a thick piece, begins at the least direct gap of 2.94 eV.", "Some polarisation reaches 1 per μm at 3.31 eV, and at 3.58 eV all of them do, a spread of 0.27 eV. The first polarisation lies at 56° from a and the last at 32° from b, 90° apart.", "Up to 10 eV, the mean ε₂, smoothed by 0.1 eV, has peaks of 8.4 at 4.9 eV and 8.0 at 6.6 eV.", "Sunlight (AM1.5G) offers 2.6 mA/cm² above the band gap of 2.86 eV, of which a film 500 nm thick on a mirror, with no reflection at its front, absorbs 0.9 by direct transitions. With only the radiative loss of a perfect absorber with that gap, a film's efficiency would be 2.1%."]}, "run_times": {"this_property": ["HSE06 single point with band energies (40 atoms, 3×3×3 k-mesh, bands at 8 k-points): 64 s on 32 vCPUs (AMD EPYC).", "r²SCAN single point with independent-particle optics (40 atoms, 48 k-points, 354 bands, k·p interpolation between the k-points): 2.1 min on 16 vCPUs (AMD EPYC).", "r²SCAN single point with independent-particle optics (40 atoms, 48 k-points, 1 k-point for the optics, 136 empty bands): 64 s on 16 vCPUs (AMD EPYC).", "Together these used 85 vCPU-minutes."]}}